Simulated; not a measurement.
{"formula": "C18H20O", "space_group": "P-1", "property": "refractive index and optical absorption", "method": {"name": "r²SCAN+rVV10 by independent particles, moved to HSE06's gap, without excitons, local fields, phonons or spin–orbit coupling", "program": "dft", "known_error": "In our tests on three crystals of molecules or rare-gas atoms the refractive index was 6 to 9% too high, partly because their relaxed cells are denser than the measured ones."}, "notes": ["Local fields, which are strong in a molecule or a molecular ion, would lower the index most along its bonds, and can halve the birefringence, though they hardly changed a carbonate's.", "The onsets rest on HSE06's gap, which is too narrow in such crystals, and leave out excitons, which lower a real edge and so take back much of that error, or reverse it. In our two tests, that gap lay 0.3 and 0.4 eV above the measured edge of absorption.", "Coordinates of k are in the reciprocal axes of the conventional cell.", "The remaining notes are on the crystal's structure and ground state.", "In a crystal of molecules, the gap in r²SCAN+rVV10 was typically 35 to 45% narrower than by G₀W₀ in our tests."], "caution": "The crystal's structure or ground state is in some doubt; see the notes after the results.", "values": {"refractive_index_at_long_wavelengths": 1.77, "electronic_permittivity": 3.15, "refractive_index_at_589_nm": 1.82, "refractive_index_at_589_nm_by_polarisation": {"at 21° from a": 1.73, "at 33° from c": 1.85, "at 27° from b": 1.89}, "birefringence_at_long_wavelengths": 0.149, "birefringence_at_589_nm": 0.163, "abbe_number": 20, "onset_of_direct_absorption_at_1_per_μm_eV": 3.97, "onset_above_band_gap_eV": 0.08, "onset_of_direct_absorption_at_10_per_μm_eV": 4.34, "direct_absorption_at_589_nm_per_μm": 0, "efficiency_of_an_ideal_solar_cell_0.5_μm_thick_by_direct_absorption_percent": 0.0}, "structure": {"cell": {"a": 6.698, "b": 9.964, "c": 11.115, "alpha": 67.95, "beta": 76.35, "gamma": 85.64}, "sites": [["C", "2i", -0.0111, 0.3499, 0.3657], ["C", "2i", 0.0594, 0.432, 0.8177], ["C", "2i", 0.1125, 0.5753, 0.7355], ["C", "2i", 0.0784, 0.8989, 0.1503], ["C", "2i", 0.0967, 0.637, 0.203], ["C", "2i", 0.1673, 0.3569, 0.9286], ["C", "2i", 0.1437, 0.4175, 0.3889], ["C", "2i", 0.1801, 0.8698, 0.5938], ["C", "2i", 0.1578, 0.7894, 0.1129], ["C", "2i", 0.1982, 0.5614, 0.3058], ["C", "2i", 0.2545, 0.3368, 0.4971], ["C", "2i", 0.3071, 0.8099, 0.9856], ["C", "2i", 0.388, 0.9464, 0.8962], ["C", "2i", 0.3702, 0.6316, 0.3272], ["C", "2i", 0.3766, 0.6894, 0.9523], ["C", "2i", 0.3978, 0.1609, 0.2502], ["C", "2i", 0.5326, 0.9607, 0.7797], ["C", "2i", 0.4771, 0.2965, 0.1635], ["H", "2i", -0.0275, 0.8771, 0.2458], ["H", "2i", 0.0701, 0.349, 0.0254], ["H", "2i", 0.1246, 0.8557, 0.6988], ["H", "2i", 0.1147, 1.0115, 0.0888], ["H", "2i", 0.1703, 0.9832, 0.5318], ["H", "2i", 0.2324, 0.6278, 0.753], ["H", "2i", 0.2021, 0.2246, 0.5473], ["H", "2i", 0.3073, 0.4152, 0.9144], ["H", "2i", 0.2091, 0.2466, 0.9356], ["H", "2i", 0.2308, 0.3867, 0.5717], ["H", "2i", 0.3399, 0.8351, 0.578], ["H", "2i", 0.3393, 0.0423, 0.9185], ["H", "2i", 0.3213, 0.6571, 0.4174], ["H", "2i", 0.2821, 0.1505, 0.3397], ["H", "2i", 0.3154, 0.583, 0.0191], ["H", "2i", 0.4204, 0.3378, 0.4569], ["H", "2i", 0.4225, 0.7317, 0.2437], ["H", "2i", 0.4229, 0.3915, 0.1863], ["H", "2i", 0.5015, 0.5598, 0.3406], ["H", "2i", 0.4057, 0.933, 0.2873], ["O", "2i", 0.0537, 0.7924, 0.5546]], "relaxed_in": "r²SCAN+rVV10", "starting_structure": "a measured one from the Crystallography Open Database"}, "ground_state": {"method": "r²SCAN+rVV10", "program": "dft", "energy_above_hull_meV_per_atom": 147, "magnetic_order": "none"}, "notes_on_the_results": {"notes": ["Every transition is moved up by 0.84 eV, which makes the least direct gap 3.97 eV, as in HSE06. The band gap in HSE06 is 3.89 eV, and without phonons nothing is absorbed between the two.", "The transition across r²SCAN+rVV10's least direct gap, at the zone-boundary point k = (0.5, −0.5, 0), is forbidden or nearly so: its Kane energy 2|p|²/m is under 0.01 eV. The first transition at that point whose mean Kane energy is 1 eV or more lies 0.63 eV higher.", "Some polarisation reaches 1 per μm at 3.97 eV, and at 4.84 eV all of them do, a spread of 0.86 eV. The first polarisation lies at 20° from c and the last at 27° from b, 75° apart. In between, the strongest absorption falls back to 0.14 per μm, at 4.07 eV.", "Up to 11 eV, the mean ε₂, smoothed by 0.1 eV, has peaks of 3.8 at 5.5 eV, 4.1 at 5.9 eV, 0.95 at 7.1 eV and 1.1 at 7.7 eV.", "The remaining notes are on the crystal's structure and ground state.", "Its volume ends 9% smaller and its cell's a ends 8% shorter than in the measured structure from which it began. The calculation leaves out thermal and zero-point expansion."]}, "run_times": {"this_property": ["HSE06 single point with band energies (78 atoms, 12 k-points, bands at 6 k-points): 31 s on 32 vCPUs (AMD EPYC).", "r²SCAN+rVV10 single point with independent-particle optics (78 atoms, 36 k-points, 18-point k-mesh for the optics, 271 bands, k·p interpolation between the k-points): 51 s on 16 vCPUs (Intel Xeon).", "r²SCAN+rVV10 single point with independent-particle optics (78 atoms, 36 k-points, 1 k-point for the optics, 105 empty bands): 30 s on 16 vCPUs (AMD EPYC).", "Together these used 38 vCPU-minutes."]}}